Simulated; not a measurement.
{"formula": "CrP4O12", "space_group": "C2/c", "property": "electric field gradients and quadrupole couplings", "method": {"name": "r²SCAN+U (U = 1 eV on Cr)", "program": "dft", "known_error": "In our tests on 74 crystals, none a known magnet or with a U, 83 quadrupole couplings lay typically 10% from the measured ones, but small ones can be far off, and in four salts with nearly degenerate d orbitals Fe's Mössbauer splittings were mostly 1.6 to 3 times too large."}, "notes": ["The gradients are for atoms at rest. Vzz is the tensor's principal value of largest size. A coupling is the size of eQVzz/h, for the isotope's tabulated quadrupole moment Q (Stone, IAEA, INDC(NDS)-0833, 2021). A site's number counts its element's sites in the structure's order.", "The gradients are those of the magnetic state, whose order, uneven filling of the orbitals or slight distortion can give a site a gradient or an asymmetry that the structure's symmetry forbids. Where it makes a site's atoms differ, the largest is given. An NQR line leaves out the hyperfine field of that order, which would split it.", "The remaining notes are on the crystal's structure and ground state.", "r²SCAN+U can choose the wrong magnetic order, or give one to a crystal that really has none."], "caution": "Some of these results are doubtful; see the notes after them.", "structure": {"cell": {"a": 9.275, "b": 13.602, "c": 7.417, "beta": 112.25}, "sites": [["Cr", "4e", 0, 0.1335, 0.25], ["P", "8f", 0.0565, 0.3349, 0.0975], ["P", "8f", 0.1364, 0.078, 0.6966], ["O", "4e", 0, 0.3909, 0.25], ["O", "4e", 0, 0.8753, 0.25], ["O", "8f", 0.059, 0.3435, 0.6005], ["O", "8f", 0.1208, 0.0316, 0.1856], ["O", "8f", 0.1122, 0.2326, 0.1805], ["O", "8f", 0.1438, 0.1269, 0.5188], ["O", "8f", 0.2131, 0.3939, 0.123]], "relaxed_in": "r²SCAN+U (U = 1 eV on Cr)", "starting_structure": "a calculated one from the Alexandria database"}, "values": {"sites": {"Cr": {"Vzz_1e21_V_per_m2": -6.0, "asymmetry": 0.57, "isotope": "53Cr", "quadrupole_coupling_size_MHz": 21.7, "highest_NQR_line_MHz": 11.4}, "P1": {"Vzz_1e21_V_per_m2": -8.02, "asymmetry": 0.4}, "P2": {"Vzz_1e21_V_per_m2": -5.34, "asymmetry": 0.62}, "O1": {"Vzz_1e21_V_per_m2": 12.4, "asymmetry": 0.47, "Vzz_axis": "at 28° to its shortest bond (to P)", "isotope": "17O", "quadrupole_coupling_size_MHz": 7.71, "highest_NQR_line_MHz": 2.22}, "O2": {"Vzz_1e21_V_per_m2": 14.1, "asymmetry": 0.27, "Vzz_axis": "at 24° to its shortest bond (to P)", "isotope": "17O", "quadrupole_coupling_size_MHz": 8.71, "highest_NQR_line_MHz": 2.58}, "O3": {"Vzz_1e21_V_per_m2": -5.73, "asymmetry": 0.93, "Vzz_axis": "at 85° to its shortest bond (to P)", "isotope": "17O", "quadrupole_coupling_size_MHz": 3.55, "highest_NQR_line_MHz": 0.949}, "O4": {"Vzz_1e21_V_per_m2": 9.84, "asymmetry": 0.2, "Vzz_axis": "towards a neighbouring P", "isotope": "17O", "quadrupole_coupling_size_MHz": 6.09, "highest_NQR_line_MHz": 1.81}, "O5": {"Vzz_1e21_V_per_m2": 9.02, "asymmetry": 0.32, "Vzz_axis": "at 15° to its shortest bond (to P)", "isotope": "17O", "quadrupole_coupling_size_MHz": 5.58, "highest_NQR_line_MHz": 1.64}, "O6": {"Vzz_1e21_V_per_m2": 9.87, "asymmetry": 0.32, "Vzz_axis": "at 13° to its shortest bond (to P)", "isotope": "17O", "quadrupole_coupling_size_MHz": 6.11, "highest_NQR_line_MHz": 1.8}, "O7": {"Vzz_1e21_V_per_m2": 14.0, "asymmetry": 0.32, "Vzz_axis": "at 22° to its shortest bond (to P)", "isotope": "17O", "quadrupole_coupling_size_MHz": 8.66, "highest_NQR_line_MHz": 2.55}}}, "ground_state": {"method": "r²SCAN+U", "program": "dft", "energy_above_hull_meV_per_atom": 74, "magnetic_order": "ferromagnetic"}, "notes_on_the_results": {"notes": ["By Löwdin's projections, O1's p orbital along the axis of Vzz holds 1.48 electrons, and the two across it 1.79 each on average; O2's p orbital along the axis of Vzz holds 1.47 electrons, and the two across it 1.80 each on average; O7's p orbital along the axis of Vzz holds 1.47 electrons, and the two across it 1.80 each on average. These counts move charge from anions to cations, so they compare only between sites with like neighbours, and to about 0.03 electron. In our tests such counts followed large changes of a gradient, but not always those of about 10%.", "Where the asymmetry is near 1, Vzz's sign and axis say little.", "The remaining notes are on the crystal's structure and ground state.", "The electrons with a U may settle in several states, and this is the lowest that a search found in this cell.", "In our tests on oxides of tetravalent or pentavalent Cr, so narrow a gap in r²SCAN with a U was typically a quarter of HSE06's. So it may be several times too narrow, though the only one that we could set against measurement was too wide."]}, "run_times": {"this_property": ["r²SCAN+U single point with electric field gradients (34 atoms, 128 k-points, spin-polarised): 64 s on 16 vCPUs (AMD EPYC).", "r²SCAN+U single point (34 atoms, 128 k-points, spin-polarised): 75 s on 16 vCPUs (AMD EPYC).", "Together these used 37 vCPU-minutes."]}}